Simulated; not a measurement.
{"formula": "CoSn2", "space_group": "I4/mcm", "property": "plasma frequency and Fermi velocity", "method": {"name": "r²SCAN", "program": "The DFT code and BoltzTraP2 26.3.1", "known_error": "In our tests on 28 metals, its plasma frequencies missed the measured ones by 13% in the median and were mostly too high, most of all in the magnets Fe and FeSn, at 1.7 and 2.6 times the measured."}, "notes": ["BoltzTraP2 interpolated the bands from 1584 irreducible k-points. The sums over the Fermi surface are at 300 K, without spin–orbit coupling. The plasma frequency is Drude's, unscreened. All electrons are taken to have one mean free path λ, which isn't calculated. Correlations that make electrons heavier are left out.", "These are the figures of the magnetic order that is given, and can change much with that order.", "The remaining notes are on the crystal's structure and ground state.", "A real form can lie above another if it is made at high pressure or temperature. DFT can also misrank two forms, as r²SCAN puts rutile above anatase, and hcp Co above bcc.", "r²SCAN puts the magnetic metals Cr, Fe and Co too low in energy beside many of their compounds, so one that has been made can seem unstable, most of all where that element is among its competing phases. r²SCAN puts grey tin, the reference for Sn, about 0.1 eV per atom too far below white tin, the metal (against the real difference in Mehl et al., arXiv:2010.07168). So a metal's formation energy can be about 0.1 eV too high for each Sn atom, as our fit to measured intermetallics also finds, with a wide scatter. That changes its energy above the hull only where elemental Sn is a competing phase.", "r²SCAN can give a metal moments that are too large, or that the real one lacks, and can choose the wrong order."], "values": {"plasma_frequency_eV": 3.66, "rms_fermi_velocity_1e5_m_per_s": 5.52, "resistivity_times_mean_free_path_1e-16_ohm_m2": 21.7, "lowest_plasma_frequency_eV": 3.65, "highest_plasma_frequency_eV": 3.68, "resistivity_times_mean_free_path_along_best_axis_1e-16_ohm_m2": 20.5, "resistivity_times_mean_free_path_along_worst_axis_1e-16_ohm_m2": 22.3}, "structure": {"cell": {"a": 6.32, "c": 5.452}, "sites": [["Co", "4a", 0, 0, 0.25], ["Sn", "8h", 0.1671, 0.6671, 0]], "relaxed_in": "r²SCAN", "starting_structure": "a measured one from the Crystallography Open Database"}, "ground_state": {"method": "r²SCAN", "program": "dft", "energy_above_hull_meV_per_atom": 112, "magnetic_order": "antiferromagnetic"}, "notes_on_the_results": {"notes": ["The plasma frequency is 3.65 eV in the ab plane and 3.68 along c, with a root mean square of 3.66.", "The resistivity times λ is 22.3 × 10⁻¹⁶ Ω m² in the ab plane and 20.5 along c, with a harmonic mean of 21.7.", "The remaining notes are on the crystal's structure and ground state.", "Another structure of this formula, one built by analogy with a form of IrSn₂, in space group Fm-3m, lies 55 meV per atom below the crystal."]}, "run_times": {"this_property": ["r²SCAN single point with band energies, 11 runs (12 atoms, 384 k-points, spin-polarised): from 26 s (bands at 48 k-points) to 3.1 min (bands at 612 k-points) on 16 vCPUs, summing to 15 min.", "BoltzTraP2, band interpolation and Boltzmann transport, 5 runs (12 atoms): from 5 s (14 bands, 48 irreducible k-points) to 25 s (16 bands, 1,584 irreducible k-points) on 4 vCPUs (AMD EPYC), summing to 54 s.", "Together these used 4.0 vCPU-hours."]}}